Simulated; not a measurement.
{"formula": "La2MgMnO6", "space_group": "R-3", "property": "vacancy", "of": {"defect": "Mn vacancy", "charge": 0}, "method": {"name": "r²SCAN+U (U = 1.7 eV on Mn) supercell, relaxed in a fixed cell", "program": "dft", "known_error": ""}, "notes": ["It is in an antiferromagnetic supercell of 80 atoms that repeats every 10.9 Å.", "With a U, the energy of elemental Mn has a shift that is fitted to measured formation enthalpies.", "In the compound the chemical potential of Mn is at most its element's, and wherever it is lower, the vacancy costs less by as much.", "Only the neutral defect was calculated, though in a crystal with a gap a charged one may cost less.", "The remaining notes are on the crystal's structure and ground state.", "In our tests on oxides, the gap in r²SCAN with a U missed measured ones by 0.5 eV on average, and was about as often too wide as too narrow.", "r²SCAN+U can choose the wrong magnetic order, or give one to a crystal that really has none."], "values": {"formation_energy_with_its_atom_put_in_its_element_eV": 11.08, "element_as": "Mn's fitted energy", "change_of_net_moment_muB": 3.0}, "structure": {"cell": {"a": 5.517, "c": 13.282}, "sites": [["La", "6c", 0, 0, 0.2505], ["Mg", "3a", 0, 0, 0], ["Mn", "3b", 0, 0, 0.5], ["O", "18f", 0.0138, 0.4483, 0.2479]], "relaxed_in": "r²SCAN+U (U = 1.7 eV on Mn)", "starting_structure": "a calculated one from the Materials Project"}, "ground_state": {"method": "r²SCAN+U", "program": "dft", "energy_above_hull_meV_per_atom": 0, "magnetic_order": "antiferromagnetic"}, "notes_on_the_results": {"notes": ["Relaxing moves the nearest atoms: 6 O by between 0.99 Å inwards and 0.18 Å outwards. That counts only the distance from the site, and the whole move is up to 1.54 Å. The distances that shorten by 0.4 Å or more, to under 3.6 Å, are 2 O–O from 2.70 to 1.45 Å, 1 La–O from 4.72 to 3.27 Å, 1 Mg–O from 4.12 to 3.44 Å, 1 Mg–O from 4.53 to 3.59 Å, 1 O–O from 3.79 to 2.70 Å and 1 O–O from 4.56 to 3.51 Å.", "The crystal's gap in r²SCAN+U is 2.94 eV, and the vacancy leaves no level deep in it, and no free electrons or holes. Its filled levels lie up to about 0.3 eV above the valence band.", "If Mn's charge in the crystal is +4, as was assumed, its vacancy leaves four holes. A U can hold them on single atoms, so relaxations were started with them on chosen atoms, and with none chosen. In the lowest, no single atom with a U takes up much of them. Every start ended in that state. No start put a lone hole on a single anion. Other placements may be lower.", "A learned potential (PET-OMat) gave DFT its first guess. It also pushed the atoms around this vacancy to look for other minima, and the lowest that it reached in that way led DFT to a higher form. Three further starting structures for DFT had a new bond between two of the vacancy's anions, or one anion moved into the empty site. One of the second kind gave the lowest form. Also relaxed: the same site from a pushed guess, 0.33 eV higher (its largest move is O's 0.73 Å and its shortest new contact is O–O at 1.46 Å); the same site from a starting structure with bonded anions, 0.35 eV higher (its largest move is O's 0.74 Å and its shortest new contact is O–O at 1.46 Å); the same site from a starting structure with bonded anions, 0.38 eV higher (its largest move is O's 1.02 Å and its shortest new contact is O–O at 1.35 Å); the same site from its first guess, 0.60 eV higher."]}, "run_times": {"this_property": ["The learned potential PET-OMat, relaxations of a supercell with a vacancy (79 atoms, 1 defect position): 1.7 min on 16 vCPUs (AMD EPYC).", "r²SCAN+U relaxation in a fixed cell, 16 runs (9 k-points, spin-polarised): from 93 s (80 atoms, 6 steps) to 4.8 min (79 atoms, 12 steps) on 16 vCPUs (AMD EPYC), summing to 50 min.", "r²SCAN+U single point, 3 runs (spin-polarised): from 8 s (20 atoms, 36 k-points) to 88 s (79 atoms, 16 k-points) on 16 vCPUs (AMD EPYC), summing to 1.8 min.", "Together these used 14 vCPU-hours.", "Its runs, timed or not, include those on the perfect crystal, but not any shared ones behind its element's energy."]}}